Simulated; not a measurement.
{"formula": "LiSn2As2", "space_group": "R-3m", "property": "sound speeds, the Debye temperature, and rough estimates of the thermal conductivity", "method": {"name": "Christoffel's equation for sound, starting from the crystal as relaxed in RPBE", "program": "dft", "run_in": "RPBE", "by_quantity": ["Debye temperature, longitudinal speed of sound, transverse speed of sound: RPBE, from the elastic constants"], "in_general": "The elastic constants, from strained cells in the ground state's own method, give the speeds and the Debye temperature. Cahill's model gives the conductivity of a glass, and Slack's formula a rough one for the crystal, with no scattering calculated and the anharmonicity guessed from Poisson's ratio. In our test on 51 measured crystals, with r²SCAN's elastic constants, Slack's was typically off by a factor of 2.6, either way. The ground state's own program gives the stresses. Our own scripts fit the elastic constants to them, and apply the published formulas.", "caveats": ["RPBE has no long-range dispersion forces, so any speed that rests on contacts between neutral layers, chains or molecules is unsure.", "The real crystal has Sn in place of some of this Li. This is the ideal LiSn₂As₂."]}, "notes": ["RPBE has no long-range dispersion forces, so any speed that rests on contacts between neutral layers, chains or molecules is unsure."], "caution": "Some of these results are doubtful; see the notes after them.", "values": {"longitudinal_sound_speed_of_a_polycrystal_in_km/s": 2.98, "shear_sound_speed_of_a_polycrystal_in_km/s": 1.48, "Debye_mean_of_the_sound_speeds_in_km/s": 1.51, "highest_sound_speed_in_any_direction_in_km/s": 3.86, "lowest_sound_speed_in_any_direction_in_km/s": 0.83, "acoustic_impedance_of_a_polycrystal_in_MRayl": 15.5, "Debye_temperature_from_the_elastic_constants_in_K": 153, "least_lattice_thermal_conductivity_at_300_K_by_Cahill's_model_in_W/(m_K)": 0.38, "lattice_thermal_conductivity_at_300_K_by_Slack's_formula_in_W/(m_K)": null}, "structure": {"cell": {"a": 4.076, "c": 26.24}, "sites": [["Li", "3a", 0, 0, 0], ["Sn", "6c", 0, 0, 0.2155], ["As", "6c", 0, 0, 0.3975]], "relaxed_in": "RPBE", "starting_structure": "a calculated one, made by putting other elements into a structure from the Materials Project or the Crystallography Open Database and relaxing it with the learned potential PET-OMat"}, "notes_on_the_results": {"notes": ["Sound, from the elastic constants by the DFT code's RPBE: in a polycrystal 2.98 km/s lengthwise and 1.48 in shear, from a bulk modulus of 30.8 GPa, a shear modulus of 11.5 GPa and a density of 5.20 g/cm³. Its acoustic impedance is 15.5 MRayl.", "The three waves' speeds in km/s are 3.82, 2.24 and 0.83 along a; 2.62, 1.01 and 1.01 along c. Over all directions they range from 0.83 to 3.86.", "Debye temperature: 153 K, from a mean speed of 1.51 km/s, which is over the single crystal's directions and weights the slowest waves most.", "Cahill's model gives 0.38 W/(m K) at 300 K for the conductivity that its lattice would have as a glass, which is roughly the least that it could have.", "In RPBE it is a metal, whose electrons carry and scatter heat, so Slack's estimate is left out.", "A strain moves atoms by up to 0.07 Å, so a constant may depend on the strain's size."]}, "run_times": {"this_calculation": ["RPBE relaxation in a fixed cell for the elastic constants, 5 runs (5 atoms, 17×17×17 k-mesh): from 56 s (4 steps) to 3.1 min (7 steps) on 16 vCPUs, summing to 8.9 min.", "RPBE single point for the elastic constants (5 atoms, 17×17×17 k-mesh): 6 s on 16 vCPUs (AMD EPYC).", "Together these used 2.4 vCPU-hours."]}}